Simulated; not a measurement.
{"formula": "K2HgZnBr6", "space_group": "R3", "property": "refractive index and optical absorption", "method": {"name": "r²SCAN+rVV10 by independent particles, moved to HSE06's gap, without excitons, local fields, phonons or spin–orbit coupling", "program": "dft", "known_error": "In our tests on 54 crystals with direct gaps over 1.2 eV, it missed the refractive index measured below the gap by 3% on average, while Abbe numbers were about a quarter too high, and absorption near the edge was often only half the measured."}, "notes": ["The onsets share the error of HSE06's gap. In our tests on 31 oxides and halides of Zn, Cd, Ga, In, Ge, Sn or Sb, HSE06's gap was nearly always narrower than the measured one, by 0.55 eV on average.", "The remaining notes are on the crystal's structure and ground state.", "The gap of a halide in r²SCAN+rVV10 is typically 25 to 35% too narrow, by our tests.", "With spin–orbit coupling a gap in r²SCAN+rVV10 is usually too narrow, so it needn't be nearer the real one than the gap without."], "caution": "Some of these results are doubtful; see the notes after them.", "structure": {"cell": {"a": 7.672, "c": 19.126}, "sites": [["K", "3a", 0, 0, 0], ["K", "3a", 0, 0, 0.492], ["Hg", "3a", 0, 0, 0.2224], ["Zn", "3a", 0, 0, 0.7228], ["Br", "9b", 0.0578, 0.7571, 0.8662], ["Br", "9b", 0.0838, 0.3327, 0.3648]], "relaxed_in": "r²SCAN+rVV10", "starting_structure": "a calculated one from the Alexandria database"}, "values": {"refractive_index_at_long_wavelengths": 1.86, "electronic_permittivity": 3.47, "refractive_index_at_589_nm": 1.94, "refractive_index_at_589_nm_by_polarisation": {"across c": 2.0, "along c": 1.79}, "birefringence_at_long_wavelengths": 0.179, "birefringence_at_589_nm": 0.216, "abbe_number": 14, "onset_of_direct_absorption_at_1_per_μm_eV": 3.24, "onset_above_band_gap_eV": 0.01, "onset_of_direct_absorption_at_10_per_μm_eV": 3.67, "direct_absorption_at_589_nm_per_μm": 0, "efficiency_of_an_ideal_solar_cell_0.5_μm_thick_by_direct_absorption_percent": 2.6}, "ground_state": {"method": "r²SCAN+rVV10", "program": "dft", "energy_above_hull_meV_per_atom": 78, "magnetic_order": "none"}, "notes_on_the_results": {"notes": ["Every transition is moved up by 0.71 eV, which makes the least direct gap 3.23 eV, as in HSE06. That is also its band gap.", "The transition across r²SCAN+rVV10's least direct gap, at Γ, is allowed: its Kane energy 2|p|²/m is 3.12 eV, as a mean over polarisations (4.7 across c and 0.00 along c). That is summed over the 2 transitions within about 0.03 eV of the lowest. Another strong transition lies only 0.04 eV higher, and isn't counted.", "The polarisations' onsets lie close together: their spread, from where one reaches 1 per μm to where all do, is 0.04 eV.", "Up to 10 eV, the mean ε₂, smoothed by 0.1 eV, has peaks of 2.8 at 4.3 eV, 2.9 at 5.9 eV and 4.2 at 9.0 eV.", "Spin–orbit coupling, which is left out, narrows the least direct gap by 0.13 eV, and may move the onsets by as much.", "The remaining notes are on the crystal's structure and ground state.", "The crystal's relaxation moved far from the starting structure."]}, "run_times": {"this_property": ["HSE06 single point with band energies (10 atoms, 3×3×3 k-mesh, bands at 4 k-points): 33 s on 16 vCPUs (Intel Xeon).", "r²SCAN+rVV10 single point with independent-particle optics (10 atoms, 4×4×4 k-mesh, 103 bands, k·p interpolation between the k-points): 55 s on 4 vCPUs (Intel Xeon).", "r²SCAN+rVV10 single point with independent-particle optics (10 atoms, 4×4×4 k-mesh, 1 k-point for the optics, 24 empty bands): 41 s on 4 vCPUs (Intel Xeon).", "Together these used 15 vCPU-minutes."]}}